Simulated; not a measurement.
{"step": "cyclo[C(CHCH3)CHCH(O)CHCH]* → cyclo[C(CCH3)CHCH(O)CHCH]* + H*", "face": "Ru(10-11)", "about": "Part of a network of reactions for the thermal atomic layer deposition of Ru on itself. The slab was cut from the crystal at rev-vdW-DF2's lattice (a = 2.711, c = 4.276 Å), and is 6.5 Å thick, with its lowest 50% of atoms held. In rev-vdW-DF2 its surface energy is 10% above that of the lowest face that was tried, (0001). In rev-vdW-DF2's tests of this slab with Cl, CO and an adatom, a finer k-mesh than the energies' moved an energy of adsorption by up to 0.02 eV (1.0%), a wider cell (where the site was the same) by 0.008 eV (0.4%), and more held layers by 0.09 eV (4.8%), where the percentages are of those energies' mean size.", "method": "Plane-wave PAW DFT in our DFT code. rev-vdW-DF2 made the structures and vibrations, from starts that learned potentials proposed, and r²SCAN+rVV10, optB88-vdW and RPBE are single points on those structures. optB88-vdW is close kin to rev-vdW-DF2, so their agreement shows little, and RPBE has no dispersion, so it binds large fragments too weakly. A star marks what is adsorbed. Each fragment is alone in its cell on a clean face, where a film that grows is crowded and rough. Energies are electronic, with no zero-point energy unless they say so. The slab is Ru56, with its lowest 28 atoms held, in a cell of 0.93 nm² by 22.5 Å, with a dipole correction. Its k-mesh is 2×2 shifted for structures and 3×3 for energies, which are extrapolated from a Gaussian smearing of 0.2 eV. Each energy had a search for lower electronic states. rev-vdW-DF2's also tested for a magnet, and the other methods have spin only where it found one. Wavenumbers are with the slab held still, so by the reduced mass the stretch of a bond to one of its atoms is too low, by up to about half where that atom is much the lighter. Reactants and products are each at their lowest found, and apart, from runs that aren't among those timed here. Atoms count as bonded within 1.22 times the sum of their covalent radii plus 0.1 Å, and hollows of different stacking aren't told apart.", "search": "The learned potential PET-MAD began 18 scans and 40 guesses with the bonds half made, and refined the lowest, which it also tried at 24 other places. Another learned potential climbed from 32 copies of the lowest tops. DFT tried 3 of the lowest paths, and a lower one may exist. Moves between sites and conformers are taken to be faster than the step. One calculator jumped between all these structures, which is the likely cause of any warning on its trajectory's energy.", "known_errors": ["Against 15 barriers of small molecules on Ru, Rh, Ir and NiAl, derived from measurements (three are those of functionals that match molecular beams, one of them RPBE), the mean absolute error was 0.41 eV (46% of the mean size) in rev-vdW-DF2, 0.50 (55%) in r²SCAN+rVV10, 0.35 (39%) in optB88-vdW and 0.16 (18%) in RPBE. On average rev-vdW-DF2 put the 7 from the gas 0.56 eV (77%) too low, the 5 splittings on the surface 0.29 eV (31%) too low and the 3 recombinations 0.28 eV (22%) too high. In rev-vdW-DF2, 29 differences between them of over 0.2 eV (0.87 on average) were 58% off, and 86% had the right sign. So rev-vdW-DF2 missed our pass mark (0.2 eV and 25%, with differences under 50% off and 85% right in sign). RPBE met it. Trends between faces are barely tested. No measured case had a halogen, a precursor or a large ligand, or was on Mo or a silicide.", "A random 162 steps were searched again on PET-MAD alone, about three times as hard and from another seed. In rev-vdW-DF2 its top was over 0.1 eV lower (about 14% of a typical barrier) in 24, and that much higher in 11. Only 10 of the lower ones were converged saddles that lead to the products, and those were at most 0.5 eV lower.", "As a test of the program alone, VASP made r²SCAN+rVV10 single points on the same structures for 1099 steps of smaller fragments without spin. Its barriers differed from our DFT code's by a mean 0.004 eV (0.6% of their mean size), and by at most 0.03."], "outcome": "The top is a saddle that was converged on DFT's forces, with a negative curvature along its mode. DFT relaxations from its two sides gave the structures before and after it. Those could stop at 0.05 eV/Å, so either may be a shelf and no true minimum.", "top_above_the_reactants_eV": {"rev-vdW-DF2": 0.4, "r²SCAN+rVV10": 0.43, "optB88-vdW": 0.45, "RPBE": 0.45, "range": "0.05 eV, 12% of their mean size (0.05 eV without RPBE)"}, "reaction_energy_eV": {"rev-vdW-DF2": -0.23, "r²SCAN+rVV10": -0.26, "optB88-vdW": -0.13, "RPBE": -0.2, "range": "0.13 eV, 63% of their mean size (0.13 eV without RPBE)", "signs": "agree"}, "rates": {"about": "By transition-state theory, at kT/h over the highest in free energy of the top and the two sides, with no tunnelling, diffusion or count of equivalent paths. Where two fragments meet, a constant is per site, and is to be multiplied by both coverages. The adsorbate's atoms vibrate harmonically on a rigid slab, with imaginary modes and those under 50 cm⁻¹ raised to that, which understates the entropy of what is loosely bound.", "°C": [200, 300, 400], "forward": {"rev-vdW-DF2_zero_point_change_to_the_top_eV": -0.14, "rev-vdW-DF2_prefactor_over_the_top_at_300_°C_per_s": "5.2e+12", "log10_rate_constant_per_s": {"rev-vdW-DF2": [9.9, 10.4, 10.8], "r²SCAN+rVV10": [9.5, 10.2, 10.6], "optB88-vdW": [9.4, 10.0, 10.5], "RPBE": [9.4, 10.0, 10.5], "range": [0.5, 0.4, 0.3], "range_without_RPBE": [0.5, 0.4, 0.3]}}, "backward": {"rev-vdW-DF2_zero_point_change_to_the_top_eV": 0.02, "rev-vdW-DF2_prefactor_over_the_top_at_300_°C_per_s": "7.4e+12", "log10_rate_constant_per_s": {"rev-vdW-DF2": [5.8, 7.1, 8.0], "r²SCAN+rVV10": [5.2, 6.6, 7.6], "optB88-vdW": [6.4, 7.6, 8.4], "RPBE": [5.7, 7.0, 7.9], "range": [1.2, 1.0, 0.8], "range_without_RPBE": [1.2, 1.0, 0.8]}}}, "in_rev-vdW-DF2": {"apart": {"cyclo[C(CHCH3)CHCH(O)CHCH]*": "C to 2 Ru; C to 1 Ru (×4); O to 2 Ru", "cyclo[C(CCH3)CHCH(O)CHCH]*": "C to 2 Ru; C to 1 Ru (×4); O to 2 Ru", "H*": "H to 3 Ru"}, "along_the_path": {"before": {"eV_against_the_top_on_the_structures_mesh": -0.4, "parting_C5–H6_Å": 1.14, "bonded": "C to 2 Ru; H to 1 Ru; C to 1 Ru (×4); O to 2 Ru"}, "top": {"eV_against_the_top_on_the_structures_mesh": 0.0, "parting_C5–H6_Å": 1.64, "bonded": "C to 2 Ru; H to 1 Ru; C to 1 Ru (×4); O to 2 Ru"}, "after": {"eV_against_the_top_on_the_structures_mesh": -0.52, "parting_C5–H6_Å": 2.75, "bonded": "C to 2 Ru; H to 2 Ru; C to 1 Ru (×4); O to 2 Ru"}}, "at_the_top": {"bonds_to_the_slab_Å": {"C5–Ru(s)": [2.11, 2.17], "H6–Ru(s)": [1.67], "C7–Ru(s)": [2.21], "C8–Ru(s)": [2.29], "C10–Ru(s)": [2.16], "O14–Ru(s)": [2.08, 2.08], "C15–Ru(s)": [2.12]}, "own_bonds_Å": {"C1–C5": 1.51, "C5–C7": 1.45, "C7–C8": 1.45, "C8–C10": 1.48, "C10–C12": 1.53, "C12–O14": 1.45, "C7–C15": 1.48, "C12–C15": 1.53}, "bader_charge_e": -1.13, "bader_charges_e": {"C1": 0.03, "C5": -0.23, "C7": -0.09, "C8": -0.15, "C10": -0.14, "C12": 0.46, "O14": -0.98, "C15": -0.15}, "work_function_eV": {"clean": 5.2, "with_it": 4.29}, "d_band_centre_of_the_bonded_atoms_when_clean_eV": -1.38, "largest_move_of_a_slab_atom_Å": 0.14, "wavenumbers_cm-1": "783i 126 140 173 180 222 243 331 342 400 414 437 474 499 529 566 596 640 697 753 837 859 902 921 940 965 977 1017 1033 1041 1155 1168 1233 1250 1251 1276 1346 1355 1399 1412 1820 2830 2888 2943 2977 3009 3028 3063", "structure_Å": "C1 0.00 0.00 2.69; H2 0.10 1.01 3.11; H3 -0.16 -0.70 3.52; H4 0.95 -0.27 2.20; C5 -1.16 -0.07 1.72; H6 -1.62 -1.64 1.74; C7 -2.38 0.68 1.99; C8 -2.40 2.12 2.07; H9 -1.62 2.73 2.56; C10 -3.79 2.58 1.90; H11 -4.08 3.51 2.39; C12 -4.66 1.36 2.21; H13 -4.92 1.32 3.29; O14 -5.94 1.36 1.54; C15 -3.76 0.18 1.83; H16 -3.98 -0.78 2.30; Ru(s) -1.41 1.39 0.13; Ru(s) -1.40 -1.40 0.11; Ru(s) -3.71 2.76 -0.24; Ru(s) -6.35 2.77 0.07; Ru(s) -6.34 -0.03 0.05; Ru(s) -3.71 -0.01 -0.29"}}, "run_times": ["a search for a fragment's poses with the learned potential PET-MAD (72 atoms): 539 s on 16 vCPUs (Intel Xeon).", "a search for a step's saddles with the learned potential PET-MAD (72 atoms): 842 s on 16 vCPUs (Intel Xeon).", "rev-vdW-DF2 search for a saddle and its ends in our DFT code, with the learned potential PET-MAD choosing the steps, 2 runs (72 atoms): 352 to 422 s each on 16 vCPUs (Intel Xeon).", "rev-vdW-DF2 relaxation of a slab in our DFT code (56 atoms): 27 s on 16 vCPUs (AMD EPYC).", "rev-vdW-DF2 single point on a slab in our DFT code, with a search for lower electronic states, 3 runs (56 to 72 atoms): 19 to 218 s each on 16 vCPUs (AMD EPYC).", "r²SCAN+rVV10 single point on a slab in our DFT code, with a search for lower electronic states, 2 runs (56 to 72 atoms): 134 to 152 s each on 16 vCPUs (AMD EPYC).", "optB88-vdW single point on a slab in our DFT code, with a search for lower electronic states, 2 runs (56 to 72 atoms): 45 to 68 s each on 16 vCPUs (AMD EPYC, Intel Xeon).", "RPBE single point on a slab in our DFT code, with a search for lower electronic states, 2 runs (56 to 72 atoms): 34 to 65 s each on 16 vCPUs (AMD EPYC, Intel Xeon).", "searches for saddles and their ends with a learned potential, and not DFT (72 atoms): 17 s on one shared H100.", "rev-vdW-DF2 force constants of an adsorbate by finite differences in our DFT code, 3 runs (72 atoms): 370 to 1,098 s each on 16 vCPUs (AMD EPYC, Intel Xeon)."]}